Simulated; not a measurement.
{"formula": "Sc4Pd5Al", "space_group": "P4/mmm", "property": "relaxed structure and formation energy", "method": {"name": "r²SCAN", "program": "dft", "known_error": "On alloys and other crystals with few anions or none in our tests, it missed measured formation enthalpies by 0.05 eV per atom and volumes by 1.5% on average. Its competing phases and elements may have used any of our builds. Put on one zero, their energies agreed within 0.13 meV per atom in nine of ten, but about one magnetic run in fifty ended in another state."}, "notes": ["A learned potential took the relaxation's first steps, and DFT finished it. No distortion of lower symmetry was looked for, except any that an order of spins or orbitals brings, so the crystal may be unstable against one.", "The hull is built from a list of measured and predicted phases of these elements, in the same method. Most of those were relaxed by a learned potential and then loosely by DFT, which in a few left the potential's cell as it was.", "In our tests the cohesive energies of 22 transition metals missed by 0.4 eV per atom on average, and a compound carries its elements' errors in proportion.", "The states at the Fermi level are averaged over about 0.1 eV.", "A label such as Sc1 counts that element's sites, in the structure's order.", "The formation energy is relative to hcp Sc (ferromagnetic in r²SCAN, unlike the real metal; the moments lower that metal by about 40 meV per Sc atom), fcc Pd (ferromagnetic in r²SCAN, unlike the real metal; the moments lower that metal by about 10 meV per Pd atom) and fcc Al.", "Our list of phases has no other structure of this formula, so none was compared."], "structure": {"cell": {"a": 3.248, "c": 16.252}, "sites": [["Sc", "2g", 0, 0, 0.1033], ["Sc", "2g", 0, 0, 0.3091], ["Pd", "1c", 0.5, 0.5, 0], ["Pd", "2h", 0.5, 0.5, 0.2086], ["Pd", "2h", 0.5, 0.5, 0.4129], ["Al", "1b", 0, 0, 0.5]], "relaxed_in": "r²SCAN", "before_relaxation": {"source": "a calculated one from the Alexandria database", "space_group": "P4/mmm", "cell": {"a": 3.249, "c": 16.516}, "sites": [["Sc", "2g", 0, 0, 0.1039], ["Sc", "2g", 0, 0, 0.3108], ["Pd", "1c", 0.5, 0.5, 0], ["Pd", "2h", 0.5, 0.5, 0.2084], ["Pd", "2h", 0.5, 0.5, 0.413], ["Al", "1b", 0, 0, 0.5]]}}, "values": {"formation_energy_eV_per_atom": -0.893, "energy_above_hull_meV_per_atom": 37, "cohesive_energy_eV_per_atom": 4.91, "band_gap_eV": 0.0, "states_at_fermi_level_per_eV_per_atom": 0.55, "unenhanced_sommerfeld_coefficient_mJ_per_K2_per_mol_of_atoms": 1.3, "density_g_per_cm3": 7.15, "volume_Å3_per_atom": 17.15, "magnetic_order": "none", "dimensions_of_bonding": 3, "is_polar": false, "nearest_neighbours_Å": {"Pd–Al": 2.7, "Sc–Pd": 2.82}, "neighbours": {"Sc1": "8 Pd (4 at 2.85 and 4 at 2.86 Å) and 6 Sc (4 at 3.25, 1 at 3.34 and 1 at 3.36 Å)", "Sc2": "8 Pd (4 at 2.82 and 4 at 2.85 Å), 1 Al at 3.10 Å and 5 Sc (4 at 3.25 and 1 at 3.34 Å)", "Pd1": "8 Sc at 2.85 Å and 4 Pd at 3.25 Å", "Pd2": "8 Sc (4 at 2.82 and 4 at 2.86 Å) and 6 Pd (4 at 3.25, 1 at 3.32 and 1 at 3.39 Å)", "Pd3": "4 Al at 2.70 Å, 6 Pd (1 at 2.83, 4 at 3.25 and 1 at 3.32 Å) and 4 Sc at 2.85 Å", "Al": "8 Pd at 2.70 Å and 2 Sc at 3.10 Å"}, "shortest_distances_of_other_pairs_Å": {"Al–Al": 3.25}, "lowest_mixture_of_other_formulas": [{"formula": "ScPd", "space_group": "Pm-3m", "share_of_atoms": 0.6, "formation_energy_eV_per_atom": -0.908, "structure_is_from": "the Materials Project"}, {"formula": "ScPd2Al", "space_group": "Fm-3m", "share_of_atoms": 0.4, "formation_energy_eV_per_atom": -0.965, "structure_is_from": "the Materials Project"}], "energy_above_that_mixture_meV_per_atom": 37}, "notes_on_the_results": {"notes": ["The relaxed crystal is itself among the listed phases, one from Alexandria.", "No lower state came from starting with parallel spins."]}, "run_times": {"relaxation_and_ground_state": ["The learned potential PET-MAD, first guess at the structure, which DFT may not use (10 atoms): 14 s on 4 vCPUs (AMD EPYC).", "r²SCAN single point, 5 runs (10 atoms): from 12 s (50 k-points, spin-polarised) to 23 s (256 k-points, spin-polarised, light settings) on 4 vCPUs (AMD EPYC), summing to 85 s.", "r²SCAN relaxation, 2 runs (10 atoms): 9 s (484 k-points, 4 steps) and 12 s (256 k-points, 5 steps) on 16 vCPUs (AMD EPYC).", "r²SCAN single point with band energies (10 atoms, 288 k-points, bands at 141 k-points): 11 s on 16 vCPUs (AMD EPYC).", "Together these used 15 vCPU-minutes."]}}